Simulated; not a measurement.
{"material": "amorphous Ga₂O₃", "defect": "I in place of O", "method": "These results are calculated by density functional theory, in the hybrid HSE06 unless a key names another functional. The film is modelled by 6 periodic cells, with no surface, which were chosen from 8 for a low energy and a wide gap. First the learned potential PET-MAD-S 1.6 quenched them from the melt at about 50 K/ps, with springs to keep hot anions from pairing. r²SCAN then aged each by keeping whichever of over 100 local disturbances lowered it, and r²SCAN+rVV10 relaxed it to zero stress. Plain r²SCAN then relaxed its atoms once more. Each site is a random O atom of a cell. The film only relaxes about the defect, and isn't melted or annealed with it, so an impurity that was there during growth may be bonded otherwise. Our plane-wave PAW DFT code relaxed each charge at fixed volume and spin, first in r²SCAN (500 eV) from distorted starts and from the neighbouring charges' structures, and then in HSE06 (450 eV) from the best of those, at the k-point (¼, ¼, ¼), with Γ too for the band edges. Spin–orbit coupling and zero-point motion are left out. Charged cells have Kumagai and Oba's correction, and vertical levels that of Gake et al., both in our own code, with the film's dielectric constants from perturbation theory in r²SCAN, at Γ in one to three of its cells. A carrier that is trapped away from the defect gets a point charge of its own, even in a neutral cell. Where such a neutral has one pair and no spin, the defect's point charge is shifted by the dipole of the ions' moves. With a distant carrier the correction is rough, and can be off by more than the error stated below.", "known_error": "In our tests, mostly on vacancies, H and main-group guests in oxides and nitrides, a site's thermodynamic level in HSE06 moved by 0.05 eV in VASP at the same structures (root mean square), by 0.2 in a cell four times as large, and by 0.2 with 60% more starts, which moved a mean of six sites by 0.1. Most hardly moved, and a few by 1 eV or more. Those starts moved HSE06's vertical levels by 0.4 eV, and formation energies in both HSE06 and r²SCAN by 0.2, apart from two sites in Si₃N₄. Where we compared them, HSE06's gaps of such cells lay from about 1.5 eV under measured ones (SiO₂ and AlN) to about 1 over (Nb₂O₅), so whether a level near an edge is in a real film's gap isn't settled.", "check_against_measurements": "In HSE06, eleven vertical levels in amorphous oxides were 0.9 eV from measured absorption, photoemission and detrapping energies (root mean square), which misses our bar of 0.6, though an absorption also has the attraction that these leave out. The error in a change was 1.2 eV, against 2.1 for predicting none. HSE06's thermodynamic levels in two silicate glasses failed against redox potentials in melts: under 80% of pairs were in order, and changes were worse than predicting none. A melt compensates each charge and these cells don't, and the errors follow the defect's charge, by about 1 eV for each unit.", "definitions": "A level is the Fermi level at which two relaxed charges are equal in energy, whatever barrier lies between them. A vertical level keeps the atoms of its first charge, and has no attraction between electron and hole. Each method's edges are its own highest filled and lowest empty levels of the same cell with nothing added. They can be tail states, and they and the film's own traps can lie on the miscoordinated atoms that a fast quench leaves. U is the level at which a charge gains an electron less that at which it loses one. It is given only at sites where every carrier is on or beside the defect, so its mean needn't be the difference of the mean levels. A carrier counts as spread if under about half of it lies in a sphere of 15 atoms' volume. So small a cell can't hold a shallow, hydrogen-like state. A state with no unpaired electron is spin-restricted. Each method has its own state of each charge, which is the lowest that it found before any correction, except that one with a spread carrier has to be 0.7 eV lower to count, and one with a carrier trapped elsewhere 0.5 eV. Charges that weren't tried can be lower, as the film itself can trap further carriers. A bond is any contact within 0.45 Å of the covalent radii's sum that no third atom bridges at over 80°. But two cations, or two anions, that have two N or O neighbours in common count as bonded only if they share a filled orbital near the gap. Formation energies have the Fermi level at the method's own valence edge, and exchange atoms with solid I₂ and O₂ molecules. They leave out what the glass itself gained, where undoing the defect shows a gain. An atom's spin or share is that in its Voronoi cell. Where a state lists contacts between the film's cations, two that have an N or O neighbour in common appear only if they share a filled orbital near the gap. A real bond can be missing from that list.", "charges_tried": ["+1", "0", "−1"], "site": "3 of 6", "place_angstrom": [8.54, 1.73, 0.84], "bonds_of_the_O_that_was_there_in_r2scan": "Ga at 1.90, Ga at 1.92, Ga at 1.98 Å", "the_host_cells_atoms_by_number_of_bonds_in_r2scan": {"Ga": {"4": 22, "5": 18, "6": 2}, "O": {"2": 3, "3": 56, "4": 4}}, "structure_before_relaxing_made_from_the_r2scan_host": {"lattice_angstrom": [[10.806, -0.07, -0.035], [-0.07, 10.583, -0.112], [-0.035, -0.112, 10.745]], "positions_angstrom": {"Ga1": [9.25, 9.66, 7.67], "Ga2": [9.23, 6.94, 7.1], "Ga3": [9.33, 4.71, 9.43], "Ga4": [7.07, 9.95, 10.01], "Ga5": [5.19, 6.93, 9.35], "Ga6": [2.98, 9.05, 2.95], "Ga7": [3.52, 6.32, 3.69], "Ga8": [4.7, 2.98, 5.58], "Ga9": [5.3, 7.41, 1.64], "Ga10": [4.58, 8.32, 5.96], "Ga11": [6.98, 2.64, 0.25], "Ga12": [6.96, 1.22, 7.16], "Ga13": [1.47, 4.55, 2.58], "Ga14": [0.19, 9.32, 2.29], "Ga15": [6.44, 6.15, 4.71], "Ga16": [2.56, 6.43, 0.53], "Ga17": [10.35, 1.29, 6.19], "Ga18": [8.07, 5.56, 0.99], "Ga19": [10.37, 1.89, 3.12], "Ga20": [6.03, 4.12, 8.46], "Ga21": [1.74, 10.31, -0.12], "Ga22": [2.32, 7.9, 8.3], "Ga23": [1.24, 3.4, 8.19], "Ga24": [3.61, 5.46, 6.91], "Ga25": [7.68, 8.98, 5.11], "Ga26": [8.5, 3.92, 6.48], "Ga27": [1.06, 5.81, 5.72], "Ga28": [9.66, 6.29, 3.71], "Ga29": [7.96, 0.65, 2.39], "Ga30": [4.7, 3.48, 2.39], "Ga31": [4.65, 10.1, 8.8], "Ga32": [5.39, 0.29, 4.36], "Ga33": [8.11, 8.37, 2.28], "Ga34": [7.47, 3.68, 3.42], "Ga35": [2.36, 1.11, 4.75], "Ga36": [1.15, 9.05, 5.66], "Ga37": [2.24, 0.47, 7.78], "Ga38": [9.81, 0.41, 0.25], "Ga39": [1.0, 3.13, 0.18], "Ga40": [4.85, 0.37, 1.41], "Ga41": [10.54, 7.56, 10.1], "Ga42": [3.93, 2.06, 10.05], "O43": [7.3, 3.02, 7.6], "O44": [4.03, 2.16, 1.29], "O45": [7.8, 7.31, 4.15], "O46": [8.97, 5.25, 7.72], "O47": [2.43, 10.4, 5.97], "O48": [5.88, 9.41, 5.22], "O49": [7.6, 4.71, 5.08], "O50": [1.52, 7.55, 6.65], "O51": [6.42, -0.01, 8.35], "O52": [4.71, 4.01, 7.12], "O53": [0.65, 1.14, 10.65], "O54": [0.64, 2.98, 2.08], "O55": [6.47, 5.82, 8.82], "O56": [2.88, 5.59, 5.24], "O57": [3.67, 0.01, 10.57], "O58": [6.49, 3.72, 1.75], "O59": [2.41, 3.07, 9.69], "O60": [0.94, 1.73, 7.51], "O61": [1.57, 7.26, 9.98], "O62": [0.52, 1.32, 4.57], "O63": [8.13, 8.39, 6.76], "O64": [10.63, 9.95, 6.46], "O65": [3.3, 4.61, 2.74], "O66": [6.13, 0.89, 2.8], "O67": [9.85, 7.72, 2.46], "O68": [3.65, 0.28, 3.68], "O69": [5.66, 8.67, 9.78], "O70": [8.1, 9.8, 3.56], "O71": [9.49, 6.14, 10.61], "O72": [4.73, 9.13, 1.98], "O73": [5.32, 6.62, 6.1], "O74": [4.41, 6.54, 0.26], "O75": [7.93, 4.1, 10.45], "O76": [6.15, 0.88, 0.12], "O77": [3.61, 6.48, 8.43], "O78": [10.01, 7.96, 8.4], "O79": [10.68, 3.52, 9.43], "O80": [7.88, 9.71, 0.99], "O81": [1.64, 4.89, 7.27], "O82": [8.57, 0.55, 6.6], "O83": [5.33, 6.34, 3.2], "O84": [2.98, 2.71, 5.21], "O85": [10.66, 9.24, 0.26], "O86": [1.43, 5.0, 0.78], "O87": [1.9, 9.82, 1.63], "O88": [10.09, 0.29, 2.22], "O89": [3.86, 1.15, 8.33], "O90": [1.13, 9.03, 3.87], "O91": [0.55, 5.44, 3.86], "O92": [7.11, 7.12, 1.27], "O93": [5.56, 3.56, 4.05], "O94": [5.72, 1.45, 5.79], "O95": [3.53, 8.1, 4.49], "O96": [8.68, 5.05, 2.66], "O97": [2.68, 7.2, 2.23], "O98": [8.57, 2.17, 3.53], "O99": [9.99, 3.09, 6.06], "O100": [3.92, 8.87, 7.59], "O101": [8.78, 10.36, 9.31], "O102": [1.69, 9.66, 8.81], "O103": [5.48, 3.07, 9.85], "O104": [10.1, 6.5, 5.55], "I105": [8.54, 1.73, 0.84]}}, "gap_in_hse06_ev": 3.79, "gap_in_r2scan_ev": 2.62, "levels": [{"charges": "+1/0", "above_valence_edge_in_hse06_ev": null, "below_conduction_edge_in_hse06_ev": null, "notes_on_hse06": ["Here there is no value, as a carrier is spread over the cell at charge 0."]}, {"charges": "0/−1", "above_valence_edge_in_hse06_ev": null, "below_conduction_edge_in_hse06_ev": null, "notes_on_hse06": ["Here there is no value, as a carrier is spread over the cell at charge 0."]}, {"charges": "+1/−1", "above_valence_edge_in_hse06_ev": 3.94, "below_conduction_edge_in_hse06_ev": -0.15, "notes_on_hse06": ["Here it lies above the conduction edge, so charge −1 is at best metastable."]}], "states_in_hse06": [{"charge": "+1", "unpaired_electrons": 0, "lowest_of_the_charges_tried_at_fermi_levels": "throughout the gap", "formation_energy_in_r2scan_ev": 2.41, "correction_included_in_hse06_ev": 0.51, "bonds_of_the_added_I": "Ga at 2.58, Ga at 2.79, Ga at 3.03 Å", "unpaired_electrons_tried_in_either_method": [0], "starts": {"HSE06": 1, "r²SCAN": 9}, "largest_force_ev_per_angstrom": 0.019, "relaxed_positions_of_atoms_that_moved_over_0.15_angstrom": {"Ga3": [9.4, 4.91, 9.3], "Ga6": [2.95, 8.89, 2.96], "Ga7": [3.46, 6.22, 3.83], "Ga8": [4.7, 2.95, 5.85], "Ga11": [5.79, 2.51, 0.8], "Ga15": [6.34, 5.84, 4.58], "Ga18": [8.31, 5.86, 0.9], "Ga19": [10.54, 1.82, 3.02], "Ga20": [6.48, 4.22, 8.95], "Ga23": [0.77, 3.5, 7.91], "Ga24": [4.21, 5.6, 6.98], "Ga25": [7.53, 8.71, 5.13], "Ga27": [1.14, 5.94, 5.81], "Ga29": [7.98, 0.52, 2.68], "Ga30": [4.44, 3.33, 3.11], "Ga34": [7.81, 3.68, 3.22], "Ga35": [2.39, 0.97, 4.62], "Ga38": [9.95, 0.24, 0.2], "Ga40": [4.65, 0.19, 1.55], "Ga41": [10.71, 7.62, 9.98], "Ga42": [3.81, 2.8, 8.94], "O43": [7.18, 3.12, 7.61], "O44": [4.18, 2.1, 1.69], "O45": [7.71, 7.15, 4.1], "O46": [8.71, 5.37, 7.65], "O49": [7.86, 4.62, 4.87], "O51": [6.39, 0.18, 8.59], "O52": [4.25, 3.77, 7.39], "O55": [5.89, 5.76, 8.31], "O56": [2.95, 5.51, 5.52], "O57": [3.69, -0.27, 10.63], "O58": [6.25, 3.64, 2.22], "O59": [2.16, 3.3, 9.36], "O60": [1.03, 1.79, 7.35], "O61": [1.71, 7.38, 10.03], "O65": [3.16, 4.61, 2.87], "O66": [6.2, 0.84, 3.0], "O68": [3.7, 0.06, 3.66], "O70": [8.21, 9.68, 3.75], "O71": [9.75, 6.2, 10.57], "O72": [4.72, 8.99, 2.04], "O73": [5.41, 6.68, 5.98], "O75": [7.73, 4.78, 10.18], "O76": [6.04, 0.73, 0.38], "O79": [10.47, 3.49, 9.4], "O80": [7.92, 9.8, 1.14], "O81": [0.76, 5.21, 7.42], "O82": [8.6, 0.64, 6.8], "O84": [3.44, 2.46, 4.62], "O93": [5.36, 4.14, 4.64], "O95": [3.42, 8.0, 4.55], "O96": [8.85, 5.07, 2.46], "O98": [8.74, 2.11, 3.52], "O99": [9.98, 3.07, 6.36], "O101": [8.77, 10.14, 9.4], "O103": [5.28, 3.23, 9.95], "O104": [10.19, 6.81, 5.44], "I105": [8.55, 2.4, 0.38]}}, {"charge": "0", "unpaired_electrons": 1, "carriers": "some spread over the cell", "bonds_of_the_added_I": "Ga at 2.58, Ga at 2.80, Ga at 3.04 Å", "atoms_with_most_spin": [{"atom": "Ga34", "spin": 0.03, "from_the_added_atom_angstrom": 3.2, "bonds": "O at 1.85, O at 1.86, O at 1.89, O at 1.90 Å"}], "other_minima": [{"uncorrected_energy_over_this_in_hse06_ev": 0.71, "unpaired_electrons": 1, "carriers": "some trapped elsewhere in the film"}], "unpaired_electrons_tried_in_either_method": [1], "starts": {"HSE06": 4, "r²SCAN": 19}, "largest_force_ev_per_angstrom": 0.007, "relaxed_positions_of_atoms_that_moved_over_0.15_angstrom": {"Ga3": [9.4, 4.92, 9.29], "Ga6": [2.95, 8.9, 2.95], "Ga7": [3.46, 6.22, 3.83], "Ga8": [4.7, 2.96, 5.84], "Ga11": [5.78, 2.51, 0.79], "Ga15": [6.34, 5.85, 4.59], "Ga18": [8.3, 5.87, 0.9], "Ga19": [10.53, 1.83, 3.02], "Ga20": [6.48, 4.22, 8.95], "Ga23": [0.75, 3.51, 7.9], "Ga24": [4.22, 5.61, 6.98], "Ga25": [7.53, 8.72, 5.13], "Ga27": [1.14, 5.94, 5.81], "Ga29": [7.97, 0.53, 2.69], "Ga30": [4.43, 3.34, 3.1], "Ga31": [4.63, 10.15, 8.94], "Ga34": [7.8, 3.69, 3.22], "Ga35": [2.38, 0.98, 4.62], "Ga38": [9.95, 0.25, 0.2], "Ga39": [1.0, 3.17, 0.03], "Ga40": [4.65, 0.19, 1.55], "Ga41": [10.71, 7.62, 9.97], "Ga42": [3.8, 2.81, 8.93], "O43": [7.18, 3.12, 7.61], "O44": [4.17, 2.1, 1.68], "O45": [7.71, 7.17, 4.09], "O46": [8.71, 5.37, 7.64], "O49": [7.87, 4.64, 4.87], "O51": [6.39, 0.17, 8.58], "O52": [4.24, 3.77, 7.38], "O55": [5.89, 5.76, 8.31], "O56": [2.95, 5.51, 5.52], "O57": [3.68, -0.27, 10.62], "O58": [6.24, 3.65, 2.21], "O59": [2.16, 3.31, 9.35], "O60": [1.03, 1.79, 7.34], "O61": [1.71, 7.39, 10.03], "O65": [3.16, 4.61, 2.86], "O66": [6.19, 0.84, 2.99], "O68": [3.69, 0.07, 3.66], "O70": [8.23, 9.69, 3.76], "O71": [9.75, 6.2, 10.57], "O72": [4.71, 8.99, 2.04], "O73": [5.41, 6.69, 5.98], "O75": [7.73, 4.79, 10.17], "O76": [6.02, 0.73, 0.37], "O79": [10.47, 3.49, 9.4], "O80": [7.91, 9.81, 1.15], "O81": [0.75, 5.22, 7.42], "O82": [8.6, 0.64, 6.8], "O84": [3.44, 2.46, 4.61], "O93": [5.37, 4.15, 4.63], "O95": [3.42, 8.0, 4.55], "O96": [8.85, 5.07, 2.46], "O98": [8.73, 2.12, 3.51], "O99": [9.99, 3.08, 6.38], "O101": [8.77, 10.13, 9.4], "O103": [5.27, 3.24, 9.95], "O104": [10.2, 6.84, 5.44], "I105": [8.54, 2.41, 0.37]}}, {"charge": "−1", "unpaired_electrons": 0, "carriers": "on or beside the defect", "correction_included_in_hse06_ev": -0.24, "bonds_of_the_added_I": "Ga at 2.68 Å", "shortest_new_or_shortened_unbridged_contacts_between_the_films_cations": ["Ga21–Ga38 at 2.46 Å"], "unpaired_electrons_tried_in_either_method": [0, 2], "starts": {"HSE06": 2, "r²SCAN": 37}, "largest_force_ev_per_angstrom": 0.033, "relaxed_positions_of_atoms_that_moved_over_0.15_angstrom": {"Ga1": [9.15, 9.51, 7.58], "Ga2": [9.62, 6.81, 6.94], "Ga3": [9.03, 4.85, 9.23], "Ga4": [7.08, 10.18, 10.03], "Ga5": [5.08, 7.15, 9.35], "Ga8": [4.64, 2.91, 5.85], "Ga9": [5.45, 7.43, 1.65], "Ga11": [5.8, 2.84, 0.77], "Ga13": [1.23, 4.56, 2.55], "Ga15": [6.3, 5.65, 4.54], "Ga16": [2.57, 6.58, 0.59], "Ga18": [7.97, 5.37, 1.0], "Ga19": [10.55, 1.71, 3.05], "Ga20": [6.12, 4.15, 8.76], "Ga21": [1.93, 10.84, -0.11], "Ga23": [0.6, 3.69, 7.56], "Ga24": [4.22, 5.65, 7.04], "Ga25": [7.62, 8.47, 4.96], "Ga27": [1.24, 6.11, 5.65], "Ga29": [8.08, 0.34, 2.66], "Ga30": [3.95, 3.25, 3.26], "Ga31": [4.57, 10.24, 8.88], "Ga33": [8.51, 8.36, 1.71], "Ga34": [7.99, 3.56, 3.19], "Ga35": [2.28, 0.83, 4.63], "Ga36": [0.97, 9.0, 5.6], "Ga37": [2.09, 0.48, 7.68], "Ga38": [10.36, 0.04, -0.18], "Ga39": [1.15, 3.72, -0.45], "Ga40": [4.98, 0.32, 1.49], "Ga41": [10.53, 7.39, 10.06], "Ga42": [3.43, 2.73, 9.15], "O44": [4.39, 2.23, 1.83], "O45": [7.84, 6.75, 4.32], "O46": [8.55, 5.4, 7.52], "O49": [7.64, 4.27, 4.87], "O50": [1.74, 7.71, 6.62], "O51": [6.33, 0.27, 8.54], "O52": [4.55, 3.84, 7.38], "O53": [2.15, 2.09, 10.44], "O54": [0.98, 2.81, 2.35], "O55": [5.89, 5.89, 8.35], "O56": [2.99, 5.53, 5.51], "O57": [3.85, -0.04, 10.68], "O58": [6.75, 3.99, 1.86], "O59": [2.15, 3.99, 8.71], "O63": [8.24, 8.22, 6.65], "O64": [10.67, 9.98, 6.6], "O65": [3.04, 4.73, 2.83], "O66": [6.3, 0.79, 2.97], "O67": [10.03, 7.61, 2.49], "O69": [5.76, 8.78, 9.8], "O70": [8.17, 9.31, 3.46], "O73": [5.39, 6.6, 5.91], "O75": [7.45, 4.48, 10.09], "O76": [6.26, 1.12, 0.33], "O77": [3.49, 6.59, 8.46], "O79": [10.44, 3.73, 9.13], "O80": [7.68, 9.84, 1.02], "O81": [0.32, 5.42, 7.03], "O84": [3.17, 2.47, 4.8], "O85": [10.06, 8.84, 0.44], "O87": [1.89, 9.74, 1.46], "O88": [10.09, 0.11, 2.27], "O89": [3.74, 1.22, 8.16], "O90": [1.24, 9.37, 3.84], "O93": [5.2, 4.0, 4.45], "O96": [9.05, 4.96, 2.51], "O98": [8.75, 1.94, 3.56], "O99": [9.93, 3.05, 6.3], "O100": [4.12, 8.89, 7.63], "O101": [8.79, 10.19, 9.24], "O102": [1.87, 9.76, 8.85], "O103": [4.96, 3.37, 9.98], "O104": [10.41, 7.27, 5.3], "I105": [9.12, 2.34, 0.42]}}]}